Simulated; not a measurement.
{"step": "H2* → 2 H*", "face": "D0₂₃-ZrAl₃(110)", "about": "Part of a network of reactions for the thermal atomic layer deposition of ZrAl3 on itself. The slab was cut from the crystal at rev-vdW-DF2's lattice (a = 4.007, c = 17.296 Å), and is 8.6 Å thick, with its lowest 57% of atoms held and Al outermost. In rev-vdW-DF2 it had the lowest surface energy of 26 endings of 5 low-index faces that aren't polar, each in its smallest cell, at chemical potentials midway between those of the film's equilibria with its two neighbouring solids. In rev-vdW-DF2's tests of this slab with Cl, CO and an adatom, a finer k-mesh than the energies' moved an energy of adsorption by up to 0.03 eV (1.9%), a wider cell (where the site was the same) by 0.01 eV (0.7%), and more held layers by 0.05 eV (3.6%), where the percentages are of those energies' mean size. The film is taken to be this form of the crystal, though it may grow in another, or be amorphous.", "method": "Plane-wave PAW DFT in our DFT code. rev-vdW-DF2 made the structures and vibrations, from starts that learned potentials proposed, and r²SCAN+rVV10, optB88-vdW and RPBE are single points on those structures. optB88-vdW is close kin to rev-vdW-DF2, so their agreement shows little, and RPBE has no dispersion, so it binds large fragments too weakly. A star marks what is adsorbed. Each fragment is alone in its cell on a clean face, where a film that grows is crowded and rough. Energies are electronic, with no zero-point energy unless they say so. The slab is Al66Zr18, with its lowest 48 atoms held, in a cell of 1.47 nm² by 25 Å, with a dipole correction. Its k-mesh is 2×2 shifted for structures and 3×3 shifted for energies, which are extrapolated from a Gaussian smearing of 0.2 eV. Each energy had a search for lower electronic states. rev-vdW-DF2's also tested for a magnet, and the other methods have spin only where it found one. Wavenumbers are with the slab held still, so by the reduced mass the stretch of a bond to one of its atoms is too low, by up to about half where that atom is much the lighter. Reactants and products are each at their lowest found, and apart, from runs that aren't among those timed here. For a metal complex that any cycle doses, a whole silane, H2, O2, O3 and N2O, that is only among the forms in which it lands from the gas. Free molecules and solids were relaxed in rev-vdW-DF2 too, in cells and meshes of their own, and each method has one cutoff for them and the slab. Atoms count as bonded within 1.22 times the sum of their covalent radii plus 0.1 Å, and hollows of different stacking aren't told apart.", "search": "The learned potential PET-MAD began 18 scans and 40 guesses with the bonds half made, and refined the lowest, which it also tried at 24 other places. Another learned potential climbed from 32 copies of the lowest tops. DFT tried 3 of the lowest paths, and a lower one may exist. Moves between sites and conformers are taken to be faster than the step. One calculator jumped between all these structures, which is the likely cause of any warning on its trajectory's energy.", "known_errors": ["Against 15 barriers of small molecules on Ru, Rh, Ir and NiAl, derived from measurements (three are those of functionals that match molecular beams, one of them RPBE), the mean absolute error was 0.41 eV (46% of the mean size) in rev-vdW-DF2, 0.50 (55%) in r²SCAN+rVV10, 0.35 (39%) in optB88-vdW and 0.16 (18%) in RPBE. On average rev-vdW-DF2 put the 7 from the gas 0.56 eV (77%) too low, the 5 splittings on the surface 0.29 eV (31%) too low and the 3 recombinations 0.28 eV (22%) too high. In rev-vdW-DF2, 29 differences between them of over 0.2 eV (0.87 on average) were 58% off, and 86% had the right sign. So rev-vdW-DF2 missed our pass mark (0.2 eV and 25%, with differences under 50% off and 85% right in sign). RPBE met it. Trends between faces are barely tested. No measured case had a halogen, a precursor or a large ligand, or was on Mo or a silicide.", "A random 162 steps were searched again on PET-MAD alone, about three times as hard and from another seed. In rev-vdW-DF2 its top was over 0.1 eV lower (about 14% of a typical barrier) in 24, and that much higher in 11. Only 10 of the lower ones were converged saddles that lead to the products, and those were at most 0.5 eV lower.", "As a test of the program alone, VASP made r²SCAN+rVV10 single points on the same structures for 1099 steps of smaller fragments without spin. Its barriers differed from our DFT code's by a mean 0.004 eV (0.6% of their mean size), and by at most 0.03."], "outcome": "The top is a saddle that was converged on DFT's forces, with a negative curvature along its mode. DFT relaxations from its two sides gave the structures before and after it. Those could stop at 0.05 eV/Å, so either may be a shelf and no true minimum. It's the highest point of a path of several stages, not all of which DFT followed.", "top_above_the_reactants_eV": {"rev-vdW-DF2": 0.49, "r²SCAN+rVV10": 0.51, "optB88-vdW": 0.59, "RPBE": 0.65, "range": "0.16 eV, 29% of their mean size (0.10 eV without RPBE)"}, "top_above_the_free_molecule_eV": {"rev-vdW-DF2": 0.44, "r²SCAN+rVV10": 0.46, "optB88-vdW": 0.52, "RPBE": 0.66, "range": "0.22 eV, 42% of their mean size (0.08 eV without RPBE)", "signs": "agree"}, "reaction_energy_eV": {"rev-vdW-DF2": -0.5, "r²SCAN+rVV10": -0.6, "optB88-vdW": -0.48, "RPBE": -0.38, "range": "0.22 eV, 45% of their mean size (0.12 eV without RPBE)", "signs": "agree"}, "rates": {"about": "By transition-state theory, at kT/h over the highest in free energy of the top and the two sides, with no tunnelling, diffusion or count of equivalent paths. Where two fragments meet, a constant is per site, and is to be multiplied by both coverages. The adsorbate's atoms vibrate harmonically on a rigid slab, with imaginary modes and those under 50 cm⁻¹ raised to that, which understates the entropy of what is loosely bound.", "°C": [200, 300, 400], "forward": {"rev-vdW-DF2_zero_point_change_to_the_top_eV": -0.03, "rev-vdW-DF2_prefactor_over_the_top_at_300_°C_per_s": "1.5e+10", "log10_rate_constant_per_s": {"rev-vdW-DF2": [5.4, 6.1, 6.6], "r²SCAN+rVV10": [5.2, 6.0, 6.5], "optB88-vdW": [4.4, 5.3, 5.9], "RPBE": [3.7, 4.7, 5.4], "range": [1.7, 1.4, 1.2], "range_without_RPBE": [1.0, 0.8, 0.7]}}, "backward": {"rev-vdW-DF2_zero_point_change_to_the_top_eV": -0.04, "rev-vdW-DF2_prefactor_over_the_top_at_300_°C_per_s": "1.3e+13", "log10_rate_constant_per_s": {"rev-vdW-DF2": [2.9, 4.7, 6.0], "r²SCAN+rVV10": [1.8, 3.8, 5.2], "optB88-vdW": [2.1, 4.1, 5.5], "RPBE": [2.6, 4.5, 5.8], "range": [1.1, 0.9, 0.8], "range_without_RPBE": [1.1, 0.9, 0.8]}}, "from_the_gas": {"about": "Of an ideal gas that is trapped at every collision, and then either leaves or takes this step, on 15 sites a nm².", "collisions_per_site_and_s_at_10_Pa": [57000.0, 52000.0, 48000.0], "log10_chance_per_collision": {"rev-vdW-DF2": [-6.1, -5.3, -4.7], "r²SCAN+rVV10": [-6.3, -5.5, -4.9], "optB88-vdW": [-7.0, -6.0, -5.4], "RPBE": [-8.4, -7.3, -6.4], "range": [2.3, 2.0, 1.7], "range_without_RPBE": [0.9, 0.7, 0.7]}}}, "in_rev-vdW-DF2": {"apart": {"H2*": "no bond to the slab", "H*": "H to 2 Al"}, "along_the_path": {"before": {"eV_against_the_top_on_the_structures_mesh": -0.2, "parting_H1–H2_Å": 0.88, "bonded": "H to 1 Zr (×2)"}, "top": {"eV_against_the_top_on_the_structures_mesh": 0.0, "parting_H1–H2_Å": 1.08, "bonded": "H to 1 Zr (×2)"}, "after": {"eV_against_the_top_on_the_structures_mesh": -0.63, "parting_H1–H2_Å": 2.68, "bonded": "H to 1 Al and 1 Zr (×2)"}}, "at_the_top": {"bonds_to_the_slab_Å": {"H1–Zr(s)": [1.99], "H2–Zr(s)": [1.99]}, "bader_charge_e": -0.7, "bader_charges_e": {"H1": -0.35, "H2": -0.35}, "work_function_eV": {"clean": 4.21, "with_it": 4.17}, "d_band_centre_of_the_bonded_atoms_when_clean_eV": 1.24, "largest_move_of_a_slab_atom_Å": 0.18, "wavenumbers_cm-1": "930i 345 558 699 1247 1460", "structure_Å": "H1 0.00 0.00 0.50; H2 -0.76 -0.78 0.50; Zr(s) -0.67 -0.11 -1.37"}}, "run_times": ["a search for a fragment's poses with the learned potential PET-MAD (86 atoms): 144 s on 16 vCPUs (AMD EPYC).", "a search for a step's saddles with the learned potential PET-MAD (86 atoms): 1,522 s on 16 vCPUs (Intel Xeon).", "rev-vdW-DF2 search for a saddle and its ends in our DFT code, with the learned potential PET-MAD choosing the steps, 2 runs (86 atoms): 380 to 951 s each on 16 vCPUs (AMD EPYC).", "rev-vdW-DF2 relaxation of a slab in our DFT code (84 atoms): 34 s on 16 vCPUs (Intel Xeon).", "rev-vdW-DF2 single point on a slab in our DFT code, with a search for lower electronic states, 3 runs (84 to 86 atoms): 63 to 272 s each on 16 vCPUs (AMD EPYC, Intel Xeon).", "r²SCAN+rVV10 single point on a slab in our DFT code, with a search for lower electronic states, 2 runs (84 to 86 atoms): 99 to 149 s each on 16 vCPUs (AMD EPYC).", "optB88-vdW single point on a slab in our DFT code, with a search for lower electronic states, 2 runs (84 to 86 atoms): 34 to 56 s each on 16 vCPUs (AMD EPYC).", "RPBE single point on a slab in our DFT code, with a search for lower electronic states, 2 runs (84 to 86 atoms): 31 to 32 s each on 16 vCPUs (AMD EPYC).", "searches for saddles and their ends with a learned potential, and not DFT (86 atoms): 15 s on one shared H100.", "rev-vdW-DF2 force constants of an adsorbate by finite differences in our DFT code (86 atoms): 190 s on 16 vCPUs (AMD EPYC)."]}